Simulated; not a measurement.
{"formula": "C18H13ClN2O", "space_group": "P-1", "property": "relaxed structure and formation energy", "method": {"name": "r²SCAN+rVV10", "program": "dft", "known_error": "On molecular and organic crystals with hydrogen in our tests, none with a Hubbard U, it put 14 formation energies 0.1 eV per atom below their measured enthalpies, and made volumes 5% too small, on average. Its competing phases and elements may have used any of our builds. Put on one zero, their energies agreed within 0.13 meV per atom in nine of ten, but about one magnetic run in fifty ended in another state."}, "notes": ["The hull is built from a list of measured and predicted phases of these elements, in the same method. Most of those were relaxed by a learned potential and then loosely by DFT, which in a few left the potential's cell as it was.", "The formation energy leaves out zero-point energy, which matters with so much hydrogen, and in our tests those of compounds rich in N–H bonds lay 0.06 to 0.19 eV per atom below their measured enthalpies.", "The cohesive energy is relative to free atoms, and not to free molecules.", "An organic compound can lie far above the hull and still keep, since its bonds change only over high barriers.", "The groups are judged by their atoms' distances, and leave out bonds to metals.", "A label such as C1 counts that element's sites, in the structure's order.", "The formation energy is relative to graphite, H₂ molecules, O₂ molecules, N₂ molecules and Cl₂ molecules.", "Our list of phases has no other structure of this formula, so none was compared.", "In a crystal of molecules, the gap in r²SCAN+rVV10 was typically 35 to 45% narrower than by G₀W₀ in our tests."], "values": {"formation_energy_eV_per_atom": -0.035, "energy_above_hull_meV_per_atom": 257, "cohesive_energy_eV_per_atom": 5.26, "band_gap_eV": 2.9, "gap_is_direct": false, "least_direct_gap_eV": 3.03, "density_g_per_cm3": 1.49, "volume_Å3_per_atom": 9.84, "magnetic_order": "none", "covalent_groups_of_non_metals_per_formula_unit": {"C18H13ClN2O": 1}, "dimensions_of_bonding": 0, "is_polar": false, "nearest_neighbours_Å": {"H–N": 1.01, "C–H": 1.08, "C–N": 1.16, "C–O": 1.34, "C–C": 1.36, "C–Cl": 1.74}, "neighbours": {"C1, C2, C7 and C13": "3 C at 1.36 to 1.51 Å", "C3": "2 C at 1.39 Å (122° apart) and 1 Cl at 1.74 Å", "C4": "2 H at 1.09 and 1.10 Å (106° apart) and 2 C at 1.50 and 1.51 Å (C–C–C 117°)", "C5": "1 O at 1.34 Å, 1 N at 1.34 Å and 1 C at 1.39 Å", "C6": "2 C at 1.36 and 1.44 Å and 1 O at 1.40 Å", "C8, C9, C10, C12, C14, C15, C16, C17 and C18": "1 H at 1.08 Å and 2 C at 1.39 to 1.40 Å (C–C–C 118 to 121°)", "C11": "1 N at 1.16 Å and 1 C at 1.39 Å (N–C–C 178°)", "H1, H3, H4, H5, H6, H7, H8, H10, H11, H12 and H13": "1 C at 1.08 to 1.10 Å", "H2": "1 N at 1.01 Å, facing 1 N at 2.27 Å (N–H···N 160°)", "H9": "1 N at 1.02 Å, facing 1 N at 1.99 Å (N–H···N 171°)", "O": "2 C at 1.34 and 1.40 Å (108° apart)", "N1": "2 H at 1.01 and 1.02 Å (115° apart) and 1 C at 1.34 Å", "N2": "1 C at 1.16 Å", "Cl": "1 C at 1.74 Å"}, "lowest_mixture_of_other_formulas": [{"formula": "C", "share_of_atoms": 0.486}, {"formula": "NH3·H2O", "space_group": "Pbca", "share_of_atoms": 0.2, "formation_energy_eV_per_atom": -0.675}, {"formula": "NH4Cl", "space_group": "P-43m", "share_of_atoms": 0.171, "formation_energy_eV_per_atom": -0.706, "structure_is_from": "the Materials Project"}, {"formula": "CH4", "space_group": "I-43m", "share_of_atoms": 0.143, "formation_energy_eV_per_atom": -0.258, "structure_is_from": "the Materials Project"}], "energy_above_that_mixture_meV_per_atom": 257}, "structure": {"cell": {"a": 6.179, "b": 6.978, "c": 16.127, "alpha": 94.74, "beta": 95.41, "gamma": 92.81}, "sites": [["C", "2i", 0.0008, 0.1396, 0.2128], ["C", "2i", 0.0264, 0.9423, 0.3399], ["C", "2i", 0.0432, 0.2421, 0.0762], ["C", "2i", 0.0981, 0.119, 0.3011], ["C", "2i", 0.1256, 0.2513, 0.5718], ["C", "2i", 0.1111, 0.766, 0.3336], ["C", "2i", 0.1307, 0.0674, 0.5991], ["C", "2i", 0.1303, 0.2224, 0.1573], ["C", "2i", 0.1712, 0.8165, 0.9515], ["C", "2i", 0.2143, 0.9201, 0.8144], ["C", "2i", 0.2556, 0.9205, 0.5701], ["C", "2i", 0.2992, 0.8973, 0.8957], ["C", "2i", 0.2806, 0.685, 0.2884], ["C", "2i", 0.3168, 0.7419, 0.2092], ["C", "2i", 0.3709, 0.4523, 0.7942], ["C", "2i", 0.4118, 0.5158, 0.7173], ["C", "2i", 0.4156, 0.5513, 0.3236], ["C", "2i", 0.4897, 0.6735, 0.1689], ["H", "2i", 0.062, 0.2454, 0.3415], ["H", "2i", 0.2287, 0.4829, 0.5171], ["H", "2i", 0.2348, 0.7984, 1.0151], ["H", "2i", 0.2066, 0.8371, 0.1792], ["H", "2i", 0.2756, 0.1244, 0.3018], ["H", "2i", 0.2342, 0.5029, 0.8256], ["H", "2i", 0.2981, 0.2703, 0.177], ["H", "2i", 0.3155, 0.9863, 0.772], ["H", "2i", 0.3612, 0.2781, 0.4937], ["H", "2i", 0.3079, 0.6174, 0.6885], ["H", "2i", 0.4676, 0.9423, 0.9162], ["H", "2i", 0.3869, 0.503, 0.3839], ["H", "2i", 0.4832, 0.2812, 0.892], ["O", "2i", 0.0181, 0.6482, 0.3884], ["N", "2i", 0.2253, 0.3369, 0.5134], ["N", "2i", 0.3566, 0.7944, 0.5462], ["Cl", "2i", 0.2084, 0.3411, 0.0074]], "relaxed_in": "r²SCAN+rVV10", "before_relaxation": {"source": "a measured one from the Crystallography Open Database", "space_group": "P-1", "cell": {"a": 6.341, "b": 7.109, "c": 16.557, "alpha": 93.17, "beta": 92.57, "gamma": 92.32}, "sites": [["C", "2i", 0.0121, 0.1421, 0.2169], ["C", "2i", 0.0349, 0.9481, 0.3425], ["C", "2i", 0.0596, 0.2439, 0.0835], ["C", "2i", 0.1015, 0.1233, 0.302], ["C", "2i", 0.1192, 0.2427, 0.5703], ["C", "2i", 0.1197, 0.7775, 0.3367], ["C", "2i", 0.1232, 0.0642, 0.5974], ["C", "2i", 0.1372, 0.227, 0.1613], ["C", "2i", 0.1418, 0.8181, 0.9408], ["C", "2i", 0.1902, 0.9208, 0.8074], ["C", "2i", 0.2533, 0.9205, 0.5699], ["C", "2i", 0.2665, 0.8994, 0.8858], ["C", "2i", 0.2883, 0.6972, 0.2905], ["C", "2i", 0.3167, 0.7442, 0.2114], ["C", "2i", 0.3788, 0.4426, 0.795], ["C", "2i", 0.4095, 0.4951, 0.7178], ["C", "2i", 0.4255, 0.5723, 0.3248], ["C", "2i", 0.4827, 0.6754, 0.1695], ["H", "2i", 0.0616, 0.2315, 0.3353], ["H", "2i", 0.1922, 0.4447, 0.5029], ["H", "2i", 0.1929, 0.8052, 0.9937], ["H", "2i", 0.223, 0.8227, 0.1865], ["H", "2i", 0.2545, 0.1288, 0.3008], ["H", "2i", 0.2652, 0.4865, 0.8231], ["H", "2i", 0.2734, 0.2724, 0.1768], ["H", "2i", 0.276, 0.9779, 0.7709], ["H", "2i", 0.3156, 0.274, 0.4865], ["H", "2i", 0.3179, 0.5771, 0.694], ["H", "2i", 0.4041, 0.9408, 0.9013], ["H", "2i", 0.4054, 0.5343, 0.3768], ["H", "2i", 0.4988, 0.2908, 0.8833], ["O", "2i", 0.026, 0.6584, 0.391], ["N", "2i", 0.2212, 0.331, 0.5131], ["N", "2i", 0.3568, 0.801, 0.5482], ["Cl", "2i", 0.2227, 0.3441, 0.0144]]}}, "measured": ["Measured at 298 K: a = 6.341 Å, b = 7.109 Å, c = 16.557 Å, α = 93.17°, β = 92.57° and γ = 92.32° (Su et al., Organic & biomolecular chemistry, 2019; COD 7156957). The relaxed volume is 7.4% smaller. In the measured cell, the relaxed fractional coordinates put every atom but H within 0.26 Å of its measured place, and every H within 0.47 Å. A measured place of H is often rough, above all where it was found with X-rays, which hardly see H and put it too near the atom that it is bonded to."], "notes_on_the_results": {"notes": ["DFT reaches this structure both by itself and after a learned potential has taken the relaxation's first steps. No distortion of lower symmetry was looked for, except any that an order of spins or orbitals brings, so the crystal may be unstable against one.", "Its volume ends 7% smaller than in the measured structure from which it began. The calculation leaves out thermal and zero-point expansion.", "The strongest bonds, judged by their lengths, form separate C₁₈H₁₃ON₂Cl groups, and the shortest contact between those is H–N at 1.99 Å. Between atoms other than H it is N–N at 3.00 Å.", "No moments survive from a start with parallel spins.", "The band gap is indirect, from Γ to the zone-boundary point k = (0.5, 0, 0). The least direct gap lies at a point near k = (0.28, −0.05, 0.02). Here k is in the reciprocal axes of the conventional cell."]}, "run_times": {"relaxation_and_ground_state": ["The learned potential PET-MAD, first guess at the structure, which DFT may not use (70 atoms): 38 s on 4 vCPUs (Intel Xeon).", "r²SCAN+rVV10 single point, 2 runs (70 atoms, spin-polarised): 25 s (16 k-points) and 27 s (12 k-points) on 16 vCPUs (Intel Xeon).", "r²SCAN+rVV10 relaxation, 4 runs (70 atoms): from 17 s (16 k-points, 2 steps) to 73 s (12 k-points, 14 steps) on 16 vCPUs (Intel Xeon), summing to 3.2 min.", "r²SCAN+rVV10 single point with band energies, 3 runs (70 atoms, 16 k-points): from 24 s (bands at 30 k-points) to 51 s (bands at 60 k-points) on 16 vCPUs (Intel Xeon), summing to 1.7 min.", "Together these used 95 vCPU-minutes."]}}